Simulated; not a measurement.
{"formula": "Na2Ga2GeS6", "space_group": "Fdd2", "property": "relaxed structure and ground state", "method": {"name": "r²SCAN", "program": "dft", "in_general": "The crystal is relaxed with density functional theory in a plane-wave PAW code, using r²SCAN, a meta-GGA functional, with spin. DFT starts from a learned potential's guess (PET-MAD or PET-OMat) where that lies near the starting structure, and from the starting structure too where the guess goes far. A few collinear magnetic orders are tried wherever a moment survives, and the relaxation keeps the starting symmetry unless such an order lowers it. All this is at 0 K, for perfectly ordered crystals, without zero-point energy, spin–orbit coupling, a Hubbard U or long-range dispersion forces."}, "values": {"volume_Å3_per_atom": 23.74, "density_g_per_cm3": 2.86, "formation_energy_eV_per_atom": -0.967, "cohesive_energy_eV_per_atom": 3.64, "band_gap_eV": 3.25, "least_direct_gap_eV": 3.25, "magnetic_order": "none"}, "structure": {"cell": {"a": 12.588, "b": 22.667, "c": 7.322}, "sites": [["Na", "16b", 0.0834, 0.2049, 0], ["Ga", "16b", 0.1092, 0.1171, 0.538], ["Ge", "8a", 0, 0, 0.2536], ["S", "16b", 0.0502, 0.4251, 0.5806], ["S", "16b", 0.0643, 0.3612, 0.0689], ["S", "16b", 0.1109, 0.2735, 0.6763]], "relaxed_in": "r²SCAN", "starting_structure": "a measured one from the Crystallography Open Database", "before_relaxation": {"space_group": "Fdd2", "cell": {"a": 12.405, "b": 22.73, "c": 7.274}, "sites": [["Na", "16b", 0.0814, 0.2052, 0], ["Ga", "16b", 0.1151, 0.1153, 0.5307], ["Ge", "8a", 0, 0, 0.259], ["S", "16b", 0.0478, 0.4241, 0.5792], ["S", "16b", 0.0608, 0.3635, 0.0667], ["S", "16b", 0.1069, 0.2725, 0.6837]]}}, "measured": ["Measured at an unlisted temperature: a = 12.405 Å, b = 22.730 Å and c = 7.274 Å (Yohannan and Vidyasagar, Journal of Solid State Chemistry, 2016; COD 1561497). The relaxed volume is 1.9% larger. In the measured cell, the relaxed fractional coordinates put every atom within 0.10 Å of its measured place."], "notes_on_the_results": {"notes": ["Relaxed Na₂Ga₂GeS₆: space group Fdd2, 22 atoms in the primitive cell, 23.74 Å³ per atom, 2.86 g/cm³", "Neighbours: Na has 6 S (4 at 2.81 to 2.91 and 2 at 3.44 to 3.59 Å) [1 more S at 3.96 Å]. Ga has 4 S (1 at 2.25, 1 at 2.28 and 2 at 2.31 Å) [GaS₄ tetrahedron, angles 101 to 115°]. Ge has 4 S (2 at 2.21 and 2 at 2.22 Å) [GeS₄ tetrahedron]. S1 has 1 Ge at 2.21 Å, 1 Ga at 2.31 Å (Ge–S–Ga 102°) and 2 Na at 2.91 and 3.44 Å. S2 has 2 Ga at 2.25 and 2.28 Å (108° apart) and 2 Na at 2.81 and 3.59 Å. S3 has 1 Ge at 2.22 Å, 1 Ga at 2.31 Å (Ge–S–Ga 107°) and 2 Na at 2.81 and 2.86 Å. The shortest Ga–Ge distance is 3.50 Å, Ga–Ga 3.66 Å and Na–Ga 3.88 Å.", "Formation energy: −0.967 eV per atom, from bcc Na (space group Im-3m), α-Ga (space group Cmce), Ge (space group Fd-3m) and orthorhombic S₈ (space group Fddd).", "Magnetism: no moments survive from a start with parallel spins.", "Band gap (r²SCAN): 3.25 eV, direct, at Γ."]}, "run_times": {"this_calculation": ["r²SCAN single point, 2 runs (22 atoms): 24 s (75 k-points) and 28 s (21 k-points, spin-polarised) on 4 vCPUs (AMD EPYC).", "r²SCAN relaxation (22 atoms, 21 k-points, 5 steps): 9 s on 16 vCPUs (AMD EPYC).", "r²SCAN single point with band energies (22 atoms, 21 k-points, bands at 27 k-points): 11 s on 16 vCPUs (AMD EPYC).", "r²SCAN single point with band energies (22 atoms, 21 k-points, bands at 4 k-points): 15 s on 4 vCPUs (AMD EPYC).", "Together these used 9.8 vCPU-minutes."]}}